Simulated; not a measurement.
{"formula": "Li2Th(AsO4)2", "space_group": "P2_1/c", "property": "orbital make-up of the electronic states", "method": {"name": "r²SCAN, with Löwdin's projections of the states", "program": "our DFT code", "known_error": "In our tests on 61 crystals, our DFT code and VASP agreed within 0.05 eV on a centre and 1 point on a share nine times in ten, but another choice of orbitals often changes a share by 10 to 60% of itself, and typically moves a centre by 0.1 eV, or by 0.3 for an early metal's d and 0.7 for a metal's p."}, "notes": ["Our DFT code projects the states on free atoms' orbitals, made orthogonal by Löwdin's method, and our own script averages over energy, so counts and shares are approximate.", "A shell's centre is the mean energy of the middle 80% of its filled states, over all its element's atoms, and its marks are the means around their 10% and 90% points. Its count includes its share of the bonds, so a formally empty shell has one too.", "What a shell has below the lowest energy that is counted, as in the 2s bands of N, O and F, is left out, so its count can be short.", "Energies are from the valence-band top, and states are counted down to −12 eV, or −17 for As 4s. A shell may have gaps between its marks, so its centre is a mean and needn't be a level. Weight in a distant band can pull a mark far out, and the centre too.", "The shares of the highest filled and the lowest empty state are means over any states that are degenerate with them. Those within 0.3 eV can differ, since a flatter band nearby can outweigh that state.", "In reality the 5f states of Th are much changed by spin–orbit coupling and by correlation, which are left out, so their figures are only a rough guide.", "The d shell of Th is wide enough to take in part of the neighbours' states, so its weight in the filled states can be too high.", "The f shell of Th is empty in the free atom, so its count is mixed in from other states, and its weight in the filled states depends much on the projection.", "r²SCAN puts the empty f levels of Th too low, so their share of the lowest empty states can be too high.", "These states are calculated without spin–orbit coupling, which would split Th 5f and Th 6d.", "The remaining notes are on the crystal's structure and ground state.", "The gap in r²SCAN is typically 20 to 30% too narrow, by our tests."], "caution": "Some of these results are doubtful; see the notes after them.", "values": {"filled_shells": {"Th 6d": {"electrons_per_atom": 1.3, "centre_eV": -3.01, "lower_mark_eV": -5.7, "upper_mark_eV": -1.0}, "Th 5f": {"electrons_per_atom": 0.6, "centre_eV": -1.81, "lower_mark_eV": -4.7, "upper_mark_eV": -0.4}, "As 4s": {"electrons_per_atom": 0.5, "centre_eV": -7.69, "lower_mark_eV": -9.2, "upper_mark_eV": -7.1}, "As 4p": {"electrons_per_atom": 1.2, "centre_eV": -4.2, "lower_mark_eV": -4.9, "upper_mark_eV": -2.7}, "O 2p": {"electrons_per_atom": 4.9, "centre_eV": -1.89, "lower_mark_eV": -5.0, "upper_mark_eV": -0.3}}, "shares_within_0.3_eV_of_the_valence_band_top_percent": {"O 2p": 96, "Th 5f": 1, "Th 6d": 1, "the rest": 2}, "shares_within_0.3_eV_of_the_conduction_band_bottom_percent": {"As 4s": 18, "O 2p": 18, "Th 5f": 9, "Th 6d": 1, "As 4p": 1, "the rest": 53}, "shares_of_the_highest_filled_state_percent": {"O 2p": 96, "Th 5f": 1, "the rest": 2}, "shares_of_the_lowest_empty_state_percent": {"As 4s": 17, "O 2p": 17, "Th 5f": 2, "As 4p": 1, "the rest": 63}}, "structure": {"cell": {"a": 9.069, "b": 13.746, "c": 5.65, "beta": 106.06}, "sites": [["Li", "4e", 0.1047, 0.2473, 0.413], ["Li", "4e", 0.2354, 0.0652, 0.7108], ["Th", "4e", 0.3742, 0.6347, 0.5676], ["As", "4e", 0.1387, 0.6224, 0.9082], ["As", "4e", 0.3737, 0.1337, 0.2753], ["O", "4e", 0.047, 0.1473, 0.6373], ["O", "4e", 0.1867, 0.5485, 0.704], ["O", "4e", 0.2033, 0.1853, 0.2047], ["O", "4e", 0.2171, 0.5754, 0.192], ["O", "4e", 0.2298, 0.7254, 0.8497], ["O", "4e", 0.3965, 0.0549, 0.0526], ["O", "4e", 0.4225, 0.0916, 0.5669], ["O", "4e", 0.5096, 0.2149, 0.2369]], "relaxed_in": "r²SCAN", "starting_structure": "a measured one from the Crystallography Open Database"}, "ground_state": {"method": "r²SCAN", "program": "our DFT code", "energy_above_hull_meV_per_atom": 1, "magnetic_order": "none"}, "notes_on_the_results": {"notes": ["The rest of the states lies in shells that aren't named, such as most elements' outer s, or in no orbital, as between the atoms. At the conduction-band bottom it is so large that the named shells are a poor description. Most metals' empty p shells aren't projected on, so their neighbours' counts and shares take in part of that weight."]}, "run_times": {"this_property": ["Our DFT code, r²SCAN single point with density of states (52 atoms, 45 k-points, 280-point k-mesh for the density of states): 3.4 min on 16 vCPUs (AMD EPYC)."]}}